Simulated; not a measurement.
{"formula": "K2LiCoF6", "space_group": "Immm", "property": "magnetic ordering temperature, exchange couplings and magnons", "method": {"name": "r²SCAN+U (U = 2.3 eV on Co) fit to collinear orders' energies, with a classical Monte Carlo", "program": "The DFT code and UppASD 6.0.2", "known_error": "On oxides and fluorides with a U it was mostly too low, and came within a quarter of the measured ordering temperature for 7 of 9 in our first test but only 1 of 11 in a second, where it gave 0.1 to 2 times the measured one, and it was far too high for a ferromagnetic iodide."}, "notes": ["These values belong to the calculated collinear order, which may well not be the real one, and another order would have others.", "The couplings are from the energies of collinear orders, with the relaxed crystal held. 16 runs were made, in cells of up to 40 atoms. The k-meshes have 16 to 36 points.", "The model leaves out anisotropy, which can hold a collinear order against a small gain.", "The Curie–Weiss temperature is much rougher than an ordering temperature, and can have the wrong sign where couplings compete.", "A coupling's neighbours are the number of such pairs that an atom of its first site has, on average.", "With the same couplings, quantum spins S would have mean-field and Curie–Weiss temperatures (S + 1)/S times as large as these classical ones.", "With a U the couplings and magnons may still be too strong. Classical spins order too low, which can hide that in the temperature.", "The remaining notes are on the crystal's structure and ground state.", "In our tests on five chlorides and bromides, the gap in r²SCAN with a U was up to 1.5 eV too narrow. We have tested no fluoride, whose gap may be several eV too narrow.", "r²SCAN+U can choose the wrong magnetic order, or give one to a crystal that really has none.", "With a U, an order of the d orbitals can distort a crystal far more than it really does."], "caution": "Some of these results are doubtful; see the notes after them.", "values": {"neel_temperature_K": null, "mean_field_temperature_K": null, "curie_weiss_temperature_K": -11, "model_keeps_the_order": false, "magnon_bandwidth_meV": null, "mean_spins_with_what_they_induce_μB": {"Co": 4.0}, "chief_couplings": [{"pair": "Co–Co", "distance_Å": 5.57, "neighbours": 2, "spins": "parallel", "J_meV": -0.3}, {"pair": "Co–Co", "distance_Å": 5.63, "neighbours": 2, "spins": "parallel", "J_meV": -0.3}, {"pair": "Co–Co", "distance_Å": 5.63, "neighbours": 8, "spins": "opposed", "J_meV": -0.21}, {"pair": "Co–Co", "distance_Å": 7.93, "neighbours": 4, "spins": "parallel", "J_meV": -0.01}, {"pair": "Co–Co", "distance_Å": 7.98, "neighbours": 2, "spins": "parallel", "J_meV": -0.01}]}, "structure": {"cell": {"a": 5.573, "b": 5.639, "c": 7.98}, "sites": [["K", "4i", 0, 0, 0.2506], ["Li", "2b", 0, 0.5, 0.5], ["Co", "2d", 0.5, 0, 0.5], ["F", "4j", 0.5, 0, 0.256], ["F", "8n", 0.2389, 0.2575, 0]], "relaxed_in": "r²SCAN+U (U = 2.3 eV on Co)", "starting_structure": "a calculated one from the Materials Project"}, "ground_state": {"method": "r²SCAN+U", "program": "dft", "energy_above_hull_meV_per_atom": 0, "magnetic_order": "antiferromagnetic"}, "notes_on_the_results": {"notes": ["They are fitted to E = −Σ J e·e over pairs of unit vectors, so a positive J favours parallel spins. There are 5 couplings, out to 8.0 Å, which take in those of longer bonds. The fit misses the energies by 0.00 meV per spin, where those energies span 2.1 meV per spin. One of the orders lies 0.39 meV per spin below the calculated order.", "All of one atom's couplings add up to: Co +0.41 meV. In such a sum each counts as positive where it favours this order. In the model, parallel spins lie 1.7 meV per spin above this order, with the structure held.", "Cooled in UppASD, the model ends in another collinear order, 0.39 meV per spin below this order. That gain is 65.7% of the cooled state's energy. In that state the Co–Co pairs at 5.63 Å that are opposed in this order have a mean cosine of 0.00, and the Co–Co pairs at 5.63 Å that are parallel in this order have a mean cosine of −1.00.", "In a classical Monte Carlo (UppASD) the cooled state orders at 2.2 K, against 4.6 K in mean field. Since that state isn't the collinear order that was calculated, neither of its temperatures is given as a value.", "The remaining notes are on the crystal's structure and ground state.", "The crystal's structure is within 0.1 Å of space group Fm-3m.", "The crystal's relaxation began in space group Fm-3m with 10 atoms in the primitive cell, and didn't keep that symmetry."]}, "run_times": {"this_property": ["r²SCAN+U single point, 12 runs (spin-polarised): from 29 s (20 atoms, 36 k-points) to 97 s (40 atoms, 16 k-points) on 4 vCPUs (Intel Xeon), summing to 13 min.", "r²SCAN+U single point, 4 runs (40 atoms, spin-polarised): from 8 s (3×3×3 k-mesh) to 19 s (16 k-points) on 16 vCPUs, summing to 50 s.", "UppASD, classical Heisenberg Monte Carlo temperature scan with the model's ground state (2 spins and 18 couplings per cell, supercells of some thousands of spins): 34 s on 16 vCPUs (AMD EPYC).", "Together these used 73 vCPU-minutes."]}}